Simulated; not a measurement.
{"formula": "HgBeS2", "space_group": "Pna2_1", "property": "point defect", "of": {"defect": "S on Hg's site"}, "method": {"name": "HSE06 supercell at one k-point, with the atoms held where r²SCAN left them after a search in PBEsol, and corrected for its size", "program": "VASP 6.6.1, with our DFT code for the band gap and the permittivities, and pydefect 0.10.1 for the correction"}, "notes": ["Charges from +4 to −2 were calculated, in a supercell of 64 atoms whose images lie 11.8 Å apart. There, at one mean-value k-point, away from Γ, VASP relaxed 27 defect structures with PBEsol, and then, with r²SCAN, the best at each charge that the defect held. A relaxation stops, often at its first step in the second functional, once it is predicted to gain under 4 meV more in the first or 8 meV in the second, and that gain is counted. One that runs out of steps may have up to 50 meV left. The size correction (after Kumagai and Oba) uses a static permittivity of 12.7 to 13.5 by axis.", "Only the nearest neighbours are listed, so longer bonds may be left out.", "The remaining notes are on the crystal's structure and ground state.", "The gap in r²SCAN is typically 20 to 30% too narrow, by our tests."], "caution": "Some of these results are doubtful; see the notes after them.", "values": {"host_band_gap_eV": 2.58, "stable_charges": [2, 1, 0, -2], "further_charges_may_be_stable": true, "transition_levels": [{"charges": "+2/+1", "above_valence_band_eV": 0.12, "below_conduction_band_eV": 2.45}, {"charges": "+1/0", "above_valence_band_eV": 0.65, "below_conduction_band_eV": 1.93}, {"charges": "0/-2", "above_valence_band_eV": 1.71, "below_conduction_band_eV": 0.86}]}, "structure": {"cell": {"a": 6.446, "b": 7.65, "c": 6.249}, "sites": [["Hg", "4a", 0.0867, 0.1249, 0], ["Be", "4a", 0.0701, 0.6254, 0.0065], ["S", "4a", 0.0507, 0.5936, 0.6683], ["S", "4a", 0.1122, 0.1553, 0.5956]], "relaxed_in": "r²SCAN", "starting_structure": "a calculated one from the Alexandria database"}, "ground_state": {"method": "r²SCAN", "program": "our DFT code", "energy_above_hull_meV_per_atom": 44, "magnetic_order": "none"}, "notes_on_the_results": {"notes": ["VASP then ran HSE06 on five of the defect's structures and on the perfect cell, with the atoms held. Those are the states that were stable in r²SCAN or might become so, and the hybrid hasn't tested any other charge. The valence-band top is the perfect cell's highest level, moved by r²SCAN's step from its k-point to the true top, and the gap of 2.6 eV is HSE06's by our DFT code. These values leave out spin–orbit coupling, which hardly changes the ground state's gap.", "As the Fermi level rises through the gap, the defect's charge goes from +2 to +1, then 0, then −2. (+2/+1) lies 0.12 eV above the valence-band top and 2.45 eV below the conduction-band bottom. (+1/0) lies 0.65 eV above the valence-band top and 1.93 eV below the conduction-band bottom. (0/−2) lies 1.71 eV above the valence-band top and 0.86 eV below the conduction-band bottom. It takes more than one electron at once, but there the charge −1 lies 0.02 eV higher, so near that a negative U isn't shown.", "Counting from the valence-band top, the study from r²SCAN's energies, in the same gap, has (+2/+1) at 0.26 eV; (+1/0) at 0.80 eV; (0/−1) at 1.57 eV; (−1/−2) at 1.73 eV.", "At a charge of +2, it has 3 S at 1.98 to 2.75 Å, where Hg had 4 S at 2.54 to 2.57 Å (of which 1 S is now 2.77 Å away), and lies 0.3 Å off the site. At a charge of +1, with one unpaired electron and 74% of the atoms' spin on two S, it has 2 S at 2.09 to 2.12 Å, where Hg had 4 S at 2.54 to 2.57 Å (of which 2 S are now 2.99 Å away), and lies 0.5 Å off the site. At a charge of 0, it has 2 S at 2.09 to 2.12 Å, where Hg had 4 S at 2.54 to 2.57 Å (of which 2 S are now 2.95 to 3.23 Å away), and lies 0.7 Å off the site. At a charge of −2, it has 2 S at 2.13 to 2.62 Å, where Hg had 4 S at 2.54 to 2.57 Å (of which 2 S are now 3.35 to 3.58 Å away), and lies 1.2 Å off the site, and one Hg atom has moved 1.1 Å towards the defect's site.", "That near the valence-band top, and at so high a charge, (+2/+1) may not lie in the gap at all, given the error of the correction for the cell's size.", "HSE06 often makes so wide a gap too narrow, by a few tenths of an eV or, in the widest, by over 2 eV, so levels may lie further from one edge or both than is given, and one just inside the true gap may be missed."], "on_the_method": {"known_error": "This sort of defect wasn't checked systematically, but donors' levels deeper than 0.1 eV were 0.3 eV from measured ones on average, and anion vacancies' 0.5 eV."}}, "run_times": {"this_property": ["Our DFT code, r²SCAN single point (16 atoms, 36 k-points): 13 s on 4 vCPUs (AMD EPYC).", "Our DFT code, HSE06 single point (16 atoms, 36 k-points): 59 s on 16 vCPUs (AMD EPYC).", "Our DFT code, r²SCAN single point with band energies (16 atoms, 64 k-points, bands at 4 k-points): 16 s on 4 vCPUs (AMD EPYC).", "Our DFT code, r²SCAN DFPT Γ-point phonons, permittivity and Born charges with their ground state (16 atoms, 54 k-points, further k-points of its own for the field's response): 54 s on 16 vCPUs (AMD EPYC).", "pydefect, finite-size charge corrections, 29 runs: 2 to 3 s each on 4 vCPUs (AMD EPYC), summing to 59 s.", "Its runs, timed or not, include those on the perfect crystal, and the semilocal search for the defect's structures."]}}